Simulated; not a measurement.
{"formula": "MnRuRhAl", "space_group": "F-43m", "property": "Bader charges", "method": {"name": "r²SCAN, with Bader's analysis of the density", "program": "our DFT code", "known_error": "In our tests on over 100 crystals, our DFT code's and VASP's mean charges of an element differed by 0.01 e in the median, and by about 0.3 e at most, in perchlorates, where our DFT code's match a calculation with all the electrons."}, "notes": ["A Bader charge is not an oxidation state: in a salt it's usually smaller, and in an alloy it also counts how the atoms share the space.", "Our own script averages the atoms' charges, and gives any maximum of the density on a bond between two like atoms of a non-metal or metalloid to those atoms.", "Electrons between the atoms, as in an electride, count as an atom's unless the density has a maximum there.", "The remaining notes are on the crystal's structure and ground state.", "r²SCAN can give a metal moments that are too large, or that the real one lacks, and can choose the wrong order."], "caution": "The crystal's structure or ground state is in some doubt; see the notes after the results.", "structure": {"cell": {"a": 5.982}, "sites": [["Mn", "4a", 0, 0, 0], ["Ru", "4c", 0.25, 0.25, 0.25], ["Rh", "4d", 0.75, 0.75, 0.75], ["Al", "4b", 0.5, 0.5, 0.5]], "relaxed_in": "r²SCAN", "starting_structure": "a calculated one from the Alexandria database"}, "values": {"mean_charges_e": {"Mn": 0.8, "Ru": -1.33, "Rh": -1.43, "Al": 1.96}, "mean_basin_volumes_Å3": {"Mn": 9.8, "Ru": 19.2, "Rh": 19.0, "Al": 5.5}}, "ground_state": {"method": "r²SCAN", "program": "our DFT code", "energy_above_hull_meV_per_atom": 8, "magnetic_order": "antiferromagnetic"}, "notes_on_the_results": {"notes": ["The remaining notes are on the crystal's structure and ground state.", "In its magnetic order, a distortion shifts atoms by up to 0.01 Å, which is averaged out in the structure that is given."]}, "run_times": {"this_property": ["Our DFT code, r²SCAN single point with Bader charges (8 atoms, 864 k-points, spin-polarised): 68 s on 4 vCPUs (AMD EPYC)."]}}